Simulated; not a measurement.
{"formula": "Sr6Ag2In", "space_group": "Immm", "property": "relaxed structure and formation energy", "method": {"name": "r²SCAN", "program": "dft", "known_error": "On alloys and other crystals with few anions or none in our tests, it missed measured formation enthalpies by 0.05 eV per atom and volumes by 1.5% on average. Its competing phases and elements may have used any of our builds. Put on one zero, their energies agreed within 0.13 meV per atom in nine of ten, but about one magnetic run in fifty ended in another state."}, "notes": ["The hull is built from a list of measured and predicted phases of these elements, in the same method. Most of those were relaxed by a learned potential and then loosely by DFT, which in a few left the potential's cell as it was.", "In our tests the cohesive energies of 22 transition metals missed by 0.4 eV per atom on average, and a compound carries its elements' errors in proportion.", "The states at the Fermi level are averaged over about 0.1 eV.", "A label such as Sr1 counts that element's sites, in the structure's order.", "The formation energy is relative to fcc Sr (ferromagnetic in r²SCAN, unlike the real metal; the moments lower that metal by about 8 meV per Sr atom), fcc Ag and tetragonal In.", "Our list of phases has no other structure of this formula, so none was compared."], "structure": {"cell": {"a": 10.525, "b": 11.201, "c": 11.745}, "sites": [["Sr", "8l", 0, 0.3146, 0.2454], ["Sr", "8m", 0.1928, 0, 0.1641], ["Sr", "8n", 0.2805, 0.3225, 0], ["Ag", "4g", 0, 0.1742, 0], ["Ag", "4i", 0, 0, 0.3792], ["In", "2b", 0, 0.5, 0.5], ["In", "2d", 0.5, 0, 0.5]], "relaxed_in": "r²SCAN", "before_relaxation": {"source": "a calculated one from the Alexandria database", "space_group": "Immm", "cell": {"a": 10.628, "b": 11.022, "c": 11.857}, "sites": [["Sr", "8l", 0, 0.311, 0.2448], ["Sr", "8m", 0.197, 0, 0.1669], ["Sr", "8n", 0.2809, 0.3197, 0], ["Ag", "4g", 0, 0.164, 0], ["Ag", "4i", 0, 0, 0.3773], ["In", "2b", 0, 0.5, 0.5], ["In", "2d", 0.5, 0, 0.5]]}}, "values": {"formation_energy_eV_per_atom": -0.263, "energy_above_hull_meV_per_atom": 27, "cohesive_energy_eV_per_atom": 2.36, "band_gap_eV": 0.0, "states_at_fermi_level_per_eV_per_atom": 0.69, "unenhanced_sommerfeld_coefficient_mJ_per_K2_per_mol_of_atoms": 1.62, "density_g_per_cm3": 4.11, "volume_Å3_per_atom": 38.46, "magnetic_order": "none", "dimensions_of_bonding": 3, "is_polar": false, "nearest_neighbours_Å": {"Ag–Ag": 2.84, "Sr–Ag": 3.24, "Sr–In": 3.55}, "neighbours": {"Sr1": "2 Ag at 3.28 and 3.86 Å, 2 In at 3.55 and 3.64 Å and 9 Sr at 3.99 to 4.18 Å", "Sr2": "3 Ag (1 at 3.24 and 2 at 3.41 Å), 1 In at 3.76 Å and 8 Sr at 3.86 to 4.20 Å", "Sr3": "3 Ag (2 at 3.36 and 1 at 3.39 Å), 1 In at 3.56 Å and 7 Sr at 3.98 to 4.20 Å", "Ag1": "8 Sr (2 at 3.28, 2 at 3.39 and 4 at 3.41 Å) and 1 In at 3.65 Å", "Ag2": "1 Ag at 2.84 Å and 8 Sr (2 at 3.24, 4 at 3.36 and 2 at 3.86 Å)", "In1": "8 Sr (4 at 3.64 and 4 at 3.76 Å)", "In2": "8 Sr (4 at 3.55 and 4 at 3.56 Å) and 2 Ag at 3.65 Å"}, "lowest_mixture_of_other_formulas": [{"formula": "Sr5Ag2In", "space_group": "I4/mcm", "share_of_atoms": 0.889, "formation_energy_eV_per_atom": -0.326, "structure_is_from": "Alexandria"}, {"formula": "Sr", "share_of_atoms": 0.111}], "energy_above_that_mixture_meV_per_atom": 27}, "notes_on_the_results": {"notes": ["DFT reaches this structure both by itself and after a learned potential has taken the relaxation's first steps. No distortion of lower symmetry was looked for, except any that an order of spins or orbitals brings, so the crystal may be unstable against one.", "Weak moments appear on a coarse mesh of k-points, but not on the finest."]}, "run_times": {"relaxation_and_ground_state": ["The learned potential PET-MAD, first guess at the structure, which DFT may not use (18 atoms): 10 s on 4 vCPUs (AMD EPYC).", "r²SCAN single point, 2 runs (18 atoms, 16 k-points, spin-polarised): 2.7 to 2.9 min each on 4 vCPUs (Intel Xeon).", "r²SCAN single point, 3 runs (18 atoms, 72 k-points, light settings): from 8 s to 37 s (spin-polarised) on 16 vCPUs, summing to 80 s.", "r²SCAN relaxation, 7 runs (18 atoms): from 11 s (3×3×3 k-mesh, 5 steps) to 3.8 min (72 k-points, spin-polarised, 6 steps) on 16 vCPUs, summing to 11 min.", "r²SCAN single point with band energies (18 atoms, 72 k-points, bands at 70 k-points): 51 s on 16 vCPUs (Intel Xeon).", "Together these used 3.8 vCPU-hours."]}}